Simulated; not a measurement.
{"formula": "Rb3Ac2PuO6", "space_group": "C2/m", "property": "refractive index and optical absorption", "method": {"name": "r²SCAN by independent particles, moved to HSE06's gap, without excitons, local fields, phonons or spin–orbit coupling", "program": "dft", "known_error": "We have no test on magnets, and in our tests on 54 other crystals with direct gaps over 1.2 eV, it missed the refractive index measured below the gap by 3% on average."}, "notes": ["Spin–orbit coupling, which is left out, splits a partly filled f shell, and may change the gap and this spectrum markedly.", "The onsets share the error of HSE06's gap. We have no test on such magnets, and in our tests on four magnetic dioxides of actinides HSE06 missed the measured gap by 0.3 eV on average.", "The remaining notes are on the crystal's structure and ground state.", "A partly filled 5f shell has several states in r²SCAN, and a calculation can end in one that is up to 0.1 eV per atom above the lowest, with another gap and another ranking of the magnetic orders.", "r²SCAN puts the filled 5f levels of plutonium too high and the empty ones too low, so the real gap may be much wider than r²SCAN's, as it was by 1.5 to 2 eV in our tests of three dioxides.", "With spin–orbit coupling a gap in r²SCAN is usually too narrow, so it needn't be nearer the real one than the gap without.", "r²SCAN can choose the wrong magnetic order, or give one to a crystal that really has none."], "caution": "Some of these results are doubtful; see the notes after them.", "structure": {"cell": {"a": 6.576, "b": 11.349, "c": 6.919, "beta": 108.59}, "sites": [["Rb", "2a", 0, 0, 0], ["Rb", "4g", 0, 0.3369, 0], ["Ac", "4h", 0, 0.1666, 0.5], ["Pu", "2d", 0, 0.5, 0.5], ["O", "4i", 0.2422, 0, 0.6851], ["O", "8j", 0.2204, 0.3412, 0.6838]], "relaxed_in": "r²SCAN", "starting_structure": "a calculated one from the Alexandria database"}, "values": {"refractive_index_at_long_wavelengths": 1.89, "electronic_permittivity": 3.56, "refractive_index_at_589_nm": 1.96, "refractive_index_at_589_nm_by_polarisation": {"nearly perpendicular to the ab plane": 1.88, "nearly perpendicular to the ac plane": 1.99, "at 7° from a": 2.01}, "birefringence_at_long_wavelengths": 0.097, "birefringence_at_589_nm": 0.132, "abbe_number": null, "onset_of_direct_absorption_at_1_per_μm_eV": 2.44, "onset_above_band_gap_eV": 0.26, "onset_of_direct_absorption_at_10_per_μm_eV": 5.63, "direct_absorption_at_589_nm_per_μm": 0, "efficiency_of_an_ideal_solar_cell_0.5_μm_thick_by_direct_absorption_percent": 12.6}, "ground_state": {"method": "r²SCAN", "program": "dft", "energy_above_hull_meV_per_atom": 22, "magnetic_order": "antiferromagnetic", "kind_of_order_is_decided_in_this_method": false}, "notes_on_the_results": {"notes": ["Every transition is moved up by 1.37 eV, which makes the least direct gap 2.18 eV, as in HSE06. That is also its band gap.", "The transition across r²SCAN's least direct gap is forbidden or nearly so: its Kane energy 2|p|²/m is under 0.01 eV. No transition at that point up to 3.0 eV higher has a mean Kane energy of 1 eV.", "Some polarisation reaches 1 per μm at 2.36 eV, and at 2.62 eV all of them do, a spread of 0.27 eV. The first polarisation lies nearly perpendicular to the bc plane and the last at 17° from c, 87° apart.", "Up to 9 eV, the mean ε₂, smoothed by 0.1 eV, has a peak of 0.64 at 4.0 eV.", "The mean index rises by 0.0921 from 656 to 486 nm, for an Abbe number of 10.4, which doesn't count, since the crystal absorbs at or near those wavelengths.", "Sunlight (AM1.5G) offers 11.1 mA/cm² above the band gap of 2.18 eV, of which a film 500 nm thick on a mirror, with no reflection at its front, absorbs 7.3. With only the radiative loss of a perfect absorber with that gap, a film's efficiency would be 12.6%. That is as uncertain as the absorption near the edge.", "The shift exceeds the gap that it corrects, so the strength of the absorption near the edge is uncertain. Where that absorption is strong, the index is uncertain too, even at long wavelengths. In a magnet one shift for all transitions is crude, and those within an ion's own shell, which colour many such crystals, are missing. With Pu, spin–orbit coupling could lower the edge by anything from almost nothing to about 1.2 eV, and no value from this spectrum is corrected for that. If p, d or f levels of Pu form a band edge, spin–orbit coupling mixes them, which can brighten a weak or forbidden transition, though not one that parity forbids, and can shrink the spread between polarisations. r²SCAN misplaces the f levels of Pu, so the transitions from or to them are unreliable.", "The remaining notes are on the crystal's structure and ground state.", "The ground state's moments on plutonium are the spins alone, without the orbital moments that spin–orbit coupling brings. The real moments on plutonium, and their order, may be quite different, or they may vanish.", "The magnetic order is undecided, since the lowest states are too close to rank with confidence.", "The gap depends on the order: in r²SCAN and on the same k-points, another state, with a net moment of 5.0 μB per formula unit, has a gap that is 0.08 eV narrower."]}, "run_times": {"this_property": ["HSE06 single point with band energies, 2 runs (24 atoms, 12 k-points, bands at 1 k-point, spin-polarised): 12 to 13 min each on 32 vCPUs (Intel Xeon).", "PBEsol+U single point, 2 runs (24 atoms, 8 k-points, spin-polarised): 42 s to 2.5 min each on 4 vCPUs (Intel Xeon).", "PBEsol+U search for the lowest filling of the orbitals (24 atoms, 8 k-points, spin-polarised, light settings): 9.6 min on 4 vCPUs (Intel Xeon).", "r²SCAN single point with independent-particle optics, 2 runs (24 atoms, 90 k-points, spin-polarised): 68 s (1 k-point for the optics, 106 empty bands) and 2.8 h (166 empty bands, k·p interpolation between the k-points) on 16 vCPUs.", "Together these used 59 vCPU-hours."]}}